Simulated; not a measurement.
{"material": "amorphous Zr₆₄Hf₃₆ oxide", "nominal_atomic_percent": {"Hf": 12.0, "O": 66.67, "Zr": 21.33}, "how_its_cells_were_made": "The learned potential PET-MAD-S 1.6 cooled 6 melts of about 100 atoms (starting temperature 4000 to 4500 K) at 88 to 98 K/ps, with its pressure corrected to DFT's, to 45% of their starting temperature, and then to 300 K in a few ps. VASP, in r²SCAN+rVV10 without spin, then relaxed each glass's atoms and volume at 0 K. Springs kept the hot anions from pairing. So fast a quench leaves more disorder than a real glass has, and the composition may really crystallise or unmix.", "cell": "Number 2 of 6. One cell's values scatter about the glass's.", "atoms_in_the_cell": {"Hf": 12, "O": 66, "Zr": 21}, "structure": {"method": "A learned potential's quench, last relaxed in r²SCAN+rVV10 by our DFT code.", "cubic_cell_side_angstrom": 10.846, "positions_angstrom": {"Hf": [[2.28, 2.15, 1.87], [9.77, 1.53, 2.08], [0.99, 1.57, 4.61], [6.08, 6.14, 8.54], [1.03, 6.01, 7.55], [6.02, 8.3, 10.79], [4.12, 5.43, 0.86], [4.3, 1.68, 5.17], [6.33, 2.89, 2.77], [3.01, 8.01, 9.76], [5.45, 9.73, 7.36], [1.11, 0.33, 9.92]], "O": [[7.5, 6.69, 6.94], [7.9, 6.07, 9.5], [0.46, 2.2, 9.45], [8.12, 1.43, 7.03], [7.6, 4.09, 7.01], [2.14, 5.41, 5.98], [5.82, 4.28, 1.35], [9.04, 7.35, 3.95], [8.09, 2.68, 1.69], [9.57, 4.31, 10.09], [2.46, 2.37, 5.91], [6.62, 10.14, 0.58], [4.65, 2.25, 9.59], [0.85, 0.7, 2.72], [1.41, 7.97, 6.56], [1.48, 10.51, 5.21], [5.38, 8.15, 5.76], [5.87, 0.3, 8.69], [6.14, 8.22, 8.76], [0.61, 8.78, 3.27], [7.24, 9.77, 6.49], [7.41, 3.57, 4.44], [10.18, 6.37, 6.32], [3.06, 8.25, 4.5], [4.24, 5.94, 4.75], [4.2, 0.01, 6.21], [2.4, 8.87, 1.49], [4.86, 6.59, 10.16], [2.78, 6.65, 8.28], [0.42, 2.7, 1.19], [5.42, 1.4, 1.57], [10.36, 0.3, 0.37], [6.61, 6.27, 4.21], [4.71, 3.55, 3.99], [7.65, 2.22, 9.81], [7.94, 7.89, 0.72], [0.09, 10.54, 7.96], [5.33, 2.83, 6.48], [3.13, 1.09, 3.51], [4.35, 9.38, 10.45], [10.3, 3.99, 7.1], [10.49, 6.46, 8.95], [5.63, 7.13, 1.7], [4.94, 5.64, 7.05], [1.58, 4.34, 8.67], [1.68, 3.27, 3.53], [1.61, 9.29, 9.41], [10.42, 8.21, 0.7], [8.4, 5.43, 1.38], [2.44, 6.56, 0.14], [3.62, 8.86, 7.74], [6.08, 1.16, 4.03], [6.85, 8.73, 3.54], [2.69, 0.83, 0.33], [0.23, 5.64, 0.92], [9.85, 2.13, 4.02], [10.73, 1.72, 6.31], [9.5, 9.03, 5.96], [6.14, 4.28, 9.36], [0.91, 6.27, 3.67], [4.55, 9.63, 2.88], [2.31, 0.88, 8.24], [2.81, 3.85, 0.84], [8.51, 10.77, 2.24], [3.29, 6.2, 2.5], [8.62, 9.74, 9.3]], "Zr": [[9.51, 6.51, 10.78], [7.68, 6.8, 2.57], [1.96, 10.03, 7.13], [2.45, 5.05, 4.04], [7.63, 3.91, 10.79], [0.01, 7.84, 4.93], [1.19, 7.31, 1.81], [2.42, 9.86, 3.24], [5.86, 4.63, 5.44], [1.22, 2.61, 7.62], [3.54, 7.14, 6.35], [4.87, 7.68, 3.64], [4.82, 0.64, 10.59], [9.01, 10.44, 7.48], [8.93, 2.81, 5.88], [7.63, 8.05, 5.45], [8.92, 9.75, 0.42], [8.99, 5.49, 7.72], [6.36, 10.56, 2.67], [0.71, 4.05, 10.54], [6.27, 2.4, 8.36]]}}, "density": {"method": "The volume that VASP's r²SCAN+rVV10 gave after the learned potential's quench.", "known_error": "It was 4% from the measured density (root mean square) in 45 oxide glasses and dense films.", "g_per_cm3": 6.65}, "thermal_conductivity": {"method": "Calculated by the harmonic theory of Allen and Feldman, in r²SCAN+rVV10 without spin, by our plane-wave PAW DFT code. That relaxed the cell's atoms again at its volume, to 0.003 eV/Å, and found its force constants by perturbation theory, at 500 eV and Γ. They were interpolated to 4×4×4 wavevectors, with the long-ranged forces of the Born charges. A mode's diffusivity sums its couplings to the others by the heat flux, and we gave that sum's delta function a Gaussian's standard deviation of 1.1 meV, which is four spacings of the lower half of the modes. The modes have Bose–Einstein statistics, and the structure is frozen at every temperature. Anharmonicity, the long free paths of sound waves, any electrons' heat and a film's interfaces are left out.", "known_error": "It usually reads low, and it failed its check on films. For about 55 bulk oxide glasses at room temperature, it gave a median 0.8 of the measured value, and 0.65 to 1.1 for eight in ten. About a quarter of those were measured as diffusivities, which we multiplied by our own heat capacities. For 19 oxide and nitride films the median was 0.8 too, but that range was 0.5 to 1.6, and it predicted the changes between one laboratory's films no better than assuming none. In–Zn and In–Ga–Zn oxides read 0.45 to 0.75, and no oxide of Hf or Zr could be checked. Other temperatures are nearly unchecked, and the cold values can be much lower still, as Si₃N₄'s was at 100 K.", "at_300_k_w_per_m_k": 0.889, "along_x_y_and_z_at_300_k_w_per_m_k": [0.901, 0.852, 0.912], "by_temperature_w_per_m_k": {"100 K": 0.419, "150 K": 0.597, "200 K": 0.728, "250 K": 0.822, "300 K": 0.889, "400 K": 0.97, "500 K": 1.02, "600 K": 1.04}}, "dielectric_response": {"method": "Perturbation theory in r²SCAN+rVV10 by our DFT code, on a shifted 2×2×2 mesh, with the ions' part from the harmonic modes at Γ. One soft mode can dominate that part in a cell.", "known_error": "These weren't themselves checked against measurements. In 356 oxide cells both constants were a median 2% above those of a method in VASP, whose static constant erred by about 25% against measured oxides. That one was 1.6 to 1.8 times too high for five of nine films with much La or Zr, and only 0.4 to 0.6 of the four highest measured constants, those of Nb₂O₅, SrTa₂O₆, LaLuO₃ and a bismuth borate.", "electronic_dielectric_constant": 4.44, "static_dielectric_constant": 20.1, "mean_born_charges_e": {"Hf": 5.15, "O": -2.54, "Zr": 5.05}}, "run_times": ["r²SCAN+rVV10 relaxation, perturbation theory with a field and Allen–Feldman sums in our DFT code (99 atoms): 781 s on 16 vCPUs (AMD EPYC)."]}